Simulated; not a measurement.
{"formula": "TiSi", "space_group": "Pnma", "property": "relaxed structure and ground state", "method": {"name": "optB86b-vdW", "program": "VASP 6.6.1", "in_general": "The crystal is relaxed with density functional theory in VASP, a plane-wave PAW code, using optB86b-vdW, a nonlocal van der Waals functional, with spin. DFT starts from a learned potential's guess (PET-MAD or PET-OMat) where that lies near the starting structure, and from the starting structure too where the guess goes far. A few collinear magnetic orders are tried wherever a moment survives, and the relaxation keeps the starting symmetry unless such an order lowers it. All this is at 0 K, for perfectly ordered crystals, without zero-point energy, spin–orbit coupling or a Hubbard U. VASP gives the energies, forces and stresses, and our own optimiser moves the atoms and the cell, with the stress corrected for the finite cutoff."}, "values": {"volume_Å3_per_atom": 14.76, "density_g_per_cm3": 4.27, "formation_energy_eV_per_atom": -0.773, "band_gap_eV": 0.0, "magnetic_order": "none"}, "structure": {"cell": {"a": 6.508, "b": 3.636, "c": 4.989}, "sites": [["Ti", "4c", 0.1763, 0.25, 0.1289], ["Si", "4c", 0.0446, 0.25, 0.6466]], "relaxed_in": "optB86b-vdW", "starting_structure": "a calculated one from the Materials Project", "before_relaxation": {"space_group": "Pnma", "cell": {"a": 6.512, "b": 3.632, "c": 4.993}, "sites": [["Ti", "4c", 0.1757, 0.25, 0.1282], ["Si", "4c", 0.0439, 0.25, 0.6446]]}}, "notes_on_the_results": {"notes": ["Relaxed TiSi: space group Pnma, 8 atoms in the primitive cell, 14.76 Å³ per atom, 4.27 g/cm³", "Neighbours: Ti has 7 Si at 2.55 to 2.76 Å and 8 Ti (2 at 3.20, 4 at 3.23 and 2 at 3.47 Å). Si has 2 Si at 2.40 Å and 7 Ti at 2.55 to 2.76 Å.", "Formation energy: −0.773 eV per atom, from ω-Ti (space group P6/mmm; optB86b-vdW puts this form 11 meV per atom lower than hcp Ti) and Si (space group Fd-3m).", "Magnetism: no moments. No lower state came from starting with parallel spins.", "Band gap (optB86b-vdW): none, as the valence and conduction bands overlap, by at least 0.43 eV. The density of states at the Fermi level, averaged over about 0.1 eV, is 0.26 per eV per atom."]}, "run_times": {"this_calculation": ["VASP, optB86b-vdW single point, 4 runs (8 atoms): from 48 s (200 k-points, light settings) to 71 s (360 k-points) on 16 vCPUs, summing to 3.7 min.", "The learned potential PET-OMat, finite-difference Hessian to precondition DFT's relaxation (8 atoms): 8 s on 4 vCPUs (Intel Xeon).", "VASP, optB86b-vdW relaxation (8 atoms, 160 k-points, 4 steps): 97 s on 16 vCPUs (AMD EPYC).", "VASP, optB86b-vdW single point with band energies (8 atoms, 360 k-points, bands at 836 k-points): 5.3 min on 16 vCPUs (Intel Xeon).", "Together these used 2.9 vCPU-hours."]}}